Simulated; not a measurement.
{"formula": "Ba3GeS5", "space_group": "Pnma", "property": "relaxed structure and formation energy", "method": {"name": "r²SCAN+rVV10", "program": "dft", "known_error": "On compounds with a large volume per atom in our tests, it missed measured formation enthalpies by 0.06 eV per atom and volumes by 1.7% on average. Its competing phases and elements may have used one too. Put on one zero, their energies agreed within 0.13 meV per atom in nine of ten, but about one magnetic run in fifty ended in another state."}, "notes": ["A learned potential took the relaxation's first steps, and DFT finished it. No distortion of lower symmetry was looked for, except any that an order of spins or orbitals brings, so the crystal may be unstable against one.", "The hull is built from a list of measured and predicted phases of these elements, in the same method. Most of those were relaxed by a learned potential and then loosely by DFT, which in a few left the potential's cell as it was.", "A label such as Ba1 counts that element's sites, in the structure's order.", "The formation energy is relative to bcc Ba, diamond Ge and orthorhombic S₈.", "Our list of phases has no other structure of this formula, so none was compared.", "The gap in r²SCAN+rVV10 is typically 20 to 30% too narrow, by our tests."], "structure": {"cell": {"a": 12.001, "b": 9.564, "c": 8.599}, "sites": [["Ba", "4c", 0.0203, 0.25, 0.1128], ["Ba", "8d", 0.182, 0.0179, 0.5761], ["Ge", "4c", 0.4008, 0.25, 0.8054], ["S", "4c", 0.2188, 0.25, 0.8493], ["S", "4c", 0.2657, 0.25, 0.3182], ["S", "4c", 0.4988, 0.25, 0.0201], ["S", "8d", 0.0557, 0.5593, 0.1801]], "relaxed_in": "r²SCAN+rVV10", "before_relaxation": {"source": "a measured one from the Crystallography Open Database", "space_group": "Pnma", "cell": {"a": 12.053, "b": 9.55, "c": 8.598}, "sites": [["Ba", "4c", 0.0215, 0.25, 0.1114], ["Ba", "8d", 0.1808, 0.0182, 0.5771], ["Ge", "4c", 0.4008, 0.25, 0.805], ["S", "4c", 0.2196, 0.25, 0.851], ["S", "4c", 0.2664, 0.25, 0.3186], ["S", "4c", 0.4972, 0.25, 0.0214], ["S", "8d", 0.0571, 0.5592, 0.1806]]}}, "values": {"formation_energy_eV_per_atom": -1.904, "energy_above_hull_meV_per_atom": 0, "cohesive_energy_eV_per_atom": 4.81, "band_gap_eV": 2.51, "gap_is_direct": false, "least_direct_gap_eV": 2.6, "density_g_per_cm3": 4.34, "volume_Å3_per_atom": 27.42, "magnetic_order": "none", "dimensions_of_bonding": 3, "is_polar": false, "nearest_neighbours_Å": {"Ge–S": 2.18, "Ba–S": 3.04}, "neighbours": {"Ba1": "8 S at 3.04 to 3.43 Å [BaS₈ triangular dodecahedron]", "Ba2": "9 S at 3.23 to 3.80 Å and 1 Ge at 3.60 Å", "Ge": "4 S (2 at 2.18, 1 at 2.19 and 1 at 2.22 Å) [GeS₄ tetrahedron, angles 107 to 113°]", "S1 and S3": "1 Ge at 2.19 to 2.22 Å and 5 Ba at 3.17 to 3.43 Å", "S2": "6 Ba at 3.11 to 3.43 Å", "S4": "1 Ge at 2.18 Å and 5 Ba at 3.04 to 3.80 Å"}, "lowest_mixture_of_other_formulas": [{"formula": "Ba2GeS4", "space_group": "P2_1/m", "share_of_atoms": 0.778, "formation_energy_eV_per_atom": -1.738, "structure_is_by_analogy": true}, {"formula": "BaS", "space_group": "Fm-3m", "share_of_atoms": 0.222, "formation_energy_eV_per_atom": -2.448, "structure_is_from": "the Materials Project"}], "energy_above_that_mixture_meV_per_atom": -8}, "measured": ["Measured at an unlisted temperature: a = 12.053 Å, b = 9.550 Å and c = 8.598 Å (Pan et al., Journal of Solid State Chemistry, 2014; COD 1562237). The relaxed volume is 0.3% smaller. In the measured cell, the relaxed fractional coordinates put every atom within 0.03 Å of its measured place.", "Measured: band gap 3.0 eV (orthorhombic, single crystal).", "Measured: density 4.329 g/cm³ (orthorhombic, single crystal, calculated from lattice parameters, X-ray).", "Measured: volume 27.49 Å³/atom (296 K, diffraction)."], "notes_on_the_results": {"notes": ["Through its 8 S, Ba1 shares faces with 6 Ba, edges with 6 Ba and 1 Ge, and corners with 4 Ba and 4 Ge. Through its 9 S, Ba2 shares faces with 8 Ba and 1 Ge, edges with 2 Ba and 2 Ge, and corners with 9 Ba. Through its 4 S, Ge shares faces with 2 Ba, edges with 5 Ba, and corners with 4 Ba.", "The Ba₂GeS₄ in the mixture lies 16 meV per atom below a measured form, which is in space group Pnma (COD 1538526).", "The relaxed crystal is itself among the listed phases, one from the Materials Project, and the Materials Project or the COD lists a sample in its space group.", "No moments survive from a start with parallel spins.", "The band gap is indirect, from Γ to a point near k = (0, 0, 0.42). The least direct gap lies at a point near k = (0, 0, 0.32). Here k is in the reciprocal axes of the conventional cell."]}, "run_times": {"relaxation_and_ground_state": ["The learned potential PET-MAD, first guess at the structure, which DFT may not use (36 atoms): 13 s on 4 vCPUs (AMD EPYC).", "r²SCAN+rVV10 single point (36 atoms, 12 k-points, spin-polarised): 17 s on 16 vCPUs (Intel Xeon).", "r²SCAN+rVV10 single point (36 atoms, 54 k-points): 41 s on 4 vCPUs (Intel Xeon 6975P-C).", "r²SCAN+rVV10 relaxation (36 atoms, 12 k-points, 6 steps): 47 s on 4 vCPUs (Intel Xeon Gold 6455B).", "r²SCAN+rVV10 single point with band energies (36 atoms, 12 k-points, bands at 48 k-points): 28 s on 16 vCPUs (AMD EPYC).", "r²SCAN+rVV10 single point with band energies (36 atoms, 12 k-points, bands at 15 k-points): 3 s on one H100 GPU.", "r²SCAN+rVV10 single point with band energies (36 atoms, 12 k-points, bands at 7 k-points): 35 s on 4 vCPUs (Intel Xeon Platinum 8375C).", "Together these used 21 vCPU-minutes and 3 s of an H100."]}}